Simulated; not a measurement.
{"formula": "U3ZrC4", "space_group": "P2/c", "property": "magnetic ground state among collinear orders", "method": {"name": "r²SCAN", "program": "dft", "known_error": "On compounds of Ce, Yb and the actinides in our tests, it told rightly whether a magnet has a net moment or is an antiferromagnet in 29 of 41, and gave moments to 30 of 43 that have no magnetic order. Its competing phases and elements may have used any of our builds. Put on one zero, their energies agreed within 0.13 meV per atom in nine of ten, but about one magnetic run in fifty ended in another state."}, "notes": ["The moments are spins alone, and a site's is that within a sphere whose radius is about 0.4 of its atom's shortest bond.", "A label such as U1 counts that element's sites, in the structure's order.", "The values with spin–orbit coupling rest on a further run, with no atom moved and the spins started along c. All the others leave it out. A small change in an actinide's spin doesn't show that the coupling matters little.", "A partly filled 5f shell has several states in r²SCAN, and a calculation can end in one that is up to 0.1 eV per atom above the lowest, with another gap and another ranking of the magnetic orders. In our tests, r²SCAN's volumes for metals with moments on uranium ran from 4% too small to 7% too large. In our tests against measurement, r²SCAN bound uranium's carbides too weakly, by 0.05 to 0.3 eV per atom, and most where they have least carbon.", "The moments on uranium are the spins alone, without the orbital moment, which opposes the spin and is usually as large or larger. The real moments on uranium, and their order, may be quite different, and in many such metals they vanish.", "DFT can miss strong correlation in the 5f bands of uranium, so the real states at the Fermi level may be quite different.", "r²SCAN can give a metal moments that are too large, or that the real one lacks, and can choose the wrong order."], "caution": "Some of these results are doubtful; see the notes after them.", "structure": {"cell": {"a": 6.047, "b": 6.97, "c": 6.02, "beta": 109.52}, "sites": [["U", "2e", 0, 0.1222, 0.25], ["U", "2e", 0, 0.6279, 0.25], ["U", "2f", 0.5, 0.3731, 0.25], ["Zr", "2f", 0.5, 0.879, 0.25], ["C", "4g", 0.2552, 0.1228, 0.0011], ["C", "4g", 0.2557, 0.3687, 0.5049]], "relaxed_in": "r²SCAN", "starting_structure": "a calculated one from the Alexandria database"}, "values": {"magnetic_order": "antiferromagnetic", "kind_of_order_is_decided_in_this_method": false, "net_moment_μB_per_formula_unit": 0.0, "site_moments_μB": {"U1": [0.89, -0.89], "U2": [1.01, -1.01], "U3": [0.85, -0.85], "C1": [0.06, -0.06]}, "with_spin_orbit": {"sizes_of_spin_moments_μB": {"U": {"from": 0.62, "to": 0.75}}}, "without_it_on_the_same_k_points": {"sizes_of_spin_moments_μB": {"U": {"from": 0.85, "to": 1.01}}}, "list_of_orders": [{"order": "the ground state's order (spins opposed in all of the U1–U1 pairs at 3.45 Å, none of the U1–U2 pairs at 3.45 Å, all at 3.47 Å and all of the U1–U3 pairs at 3.49 Å)", "energy_meV_per_magnetic_atom": -6.5}, {"order": "spins opposed in none of the U1–U1 pairs at 3.45 Å, half of the U1–U2 pairs at 3.45 Å, half at 3.47 Å and all of the U1–U3 pairs at 3.49 Å", "energy_meV_per_magnetic_atom": -5.9}, {"order": "spins opposed in all of the U1–U1 pairs at 3.45 Å, none of the U1–U2 pairs at 3.45 Å, all at 3.47 Å and none of the U1–U3 pairs at 3.49 Å", "energy_meV_per_magnetic_atom": -3.8}, {"order": "spins opposed in none of the U1–U1 pairs at 3.45 Å, all of the U1–U2 pairs at 3.45 Å, all at 3.47 Å and none of the U1–U3 pairs at 3.49 Å", "energy_meV_per_magnetic_atom": 0}]}, "ground_state": {"method": "r²SCAN", "program": "dft", "energy_above_hull_meV_per_atom": 24}, "notes_on_the_results": {"notes": ["By their coarse meshes of k-points, the list's energies can be several meV off.", "The magnetic order is undecided, since the lowest states are too close to rank with confidence. One of them has a net moment of 0.9 μB per formula unit, and the values are for another. Spins are opposed in all of the U1–U1 pairs at 3.46 Å and in all of the U1–U2 pairs at 3.48 Å. The spins form alternating (1 0 −1) layers, 2.5 Å apart.", "This is the lowest state found from 44 collinear starts. The list's distances and energies, per U, are from rougher runs with fewer k-points, on the structure relaxed from parallel spins. With the two compared states relaxed and with the full k-points, this state lies 8.2 meV per U below the state that parallel spins led to. Some spins of a parallel start turned over by themselves, so there is no relaxed parallel state to compare with. The list leaves out further states, from −3.6 up.", "Spin–orbit coupling takes the ground state's density of states at the Fermi level from 0.70 to 1.00 per eV per atom. So large a change may come from a sharp peak, and is then unreliable."]}}